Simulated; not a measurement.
{"formula": "Ca3Pt2", "space_group": "P-3m1", "property": "electric field gradients and quadrupole couplings", "method": {"name": "r²SCAN", "program": "dft", "known_error": "These runs use's own PAW data, which differ from the ground state's."}, "notes": ["The gradients are for atoms at rest. Vzz is the tensor's principal value of largest size. A coupling is the size of eQVzz/h, for the isotope's tabulated quadrupole moment Q (Stone, IAEA, INDC(NDS)-0833, 2021). A site's number counts its element's sites in the structure's order.", "Spin–orbit coupling is left out, which can move the gradients at and beside Pt. In our tests it moved some heavy elements' by next to nothing, and Bi's in Bi₂Se₃ by over half.", "We haven't compared a gradient at Pt with measurement, so the known error doesn't cover it."], "caution": "Some of these results are doubtful; see the notes after them.", "structure": {"cell": {"a": 4.898, "c": 6.015}, "sites": [["Ca", "1a", 0, 0, 0], ["Ca", "2d", "1/3", "2/3", 0.3337], ["Pt", "2d", "1/3", "2/3", 0.8356]], "relaxed_in": "r²SCAN", "starting_structure": "a calculated one from the Alexandria database"}, "values": {"sites": {"Ca1": {"Vzz_1e21_V_per_m2": 3.08, "asymmetry": 0.0, "isotope": "43Ca", "quadrupole_coupling_size_MHz": 3.04, "highest_NQR_line_MHz": 0.651}, "Ca2": {"Vzz_1e21_V_per_m2": -1.76, "asymmetry": 0.0, "isotope": "43Ca", "quadrupole_coupling_size_MHz": 1.74, "highest_NQR_line_MHz": 0.373}, "Pt": {"Vzz_1e21_V_per_m2": -0.34, "asymmetry": 0.0, "Vzz_axis": "along c (towards a neighbouring Ca)"}}}, "ground_state": {"method": "r²SCAN", "program": "dft", "energy_above_hull_meV_per_atom": 41, "magnetic_order": "none"}, "notes_on_the_results": {"notes": ["By Löwdin's projections in the DFT code, Pt's d orbitals hold 9.24 electrons, and dxy + dx²−y² − (dxz + dyz)/2 − dz² is +0.01, with z along the axis of Vzz. These counts move charge from anions to cations, so they compare only between sites with like neighbours, and to about 0.03 electron. A positive imbalance makes Vzz more positive, but uneven p orbitals, which aren't counted, often outweigh it.", "The gradient at Pt is what is left of large parts that cancel.", "At Ca1 and Ca2, a coarser mesh of k-points may change the gradient by up to a quarter, or by 0.04 × 10²¹ V/m² where it is small.", "The remaining notes are on the crystal's structure and ground state.", "The crystal lies 41 meV per atom above another structure of this formula, one from the Materials Project in space group R-3."]}, "run_times": {"this_property": ["r²SCAN single point with electric field gradients (5 atoms, 3,888 k-points): 1.9 min on 4 vCPUs (Intel Xeon).", "r²SCAN single point with electric field gradients on a coarser k-mesh as a check (5 atoms, 1,764 k-points): 16 s on 4 vCPUs (Intel Xeon).", "r²SCAN single point (5 atoms, 800 k-points): 28 s on 4 vCPUs (Intel Xeon).", "Together these used 10 vCPU-minutes."]}}